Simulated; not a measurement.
{"step": "AlHBr* → AlH* + Br*", "face": "D0₂₃-ZrAl₃(110)", "about": "Part of a network of reactions for the thermal atomic layer deposition of ZrAl3 on itself. The slab was cut from the crystal at rev-vdW-DF2's lattice (a = 4.007, c = 17.296 Å), and is 8.6 Å thick, with its lowest 57% of atoms held and Al outermost. In rev-vdW-DF2 it had the lowest surface energy of 26 endings of 5 low-index faces that aren't polar, each in its smallest cell, at chemical potentials midway between those of the film's equilibria with its two neighbouring solids. In rev-vdW-DF2's tests of this slab with Cl, CO and an adatom, a finer k-mesh than the energies' moved an energy of adsorption by up to 0.03 eV (1.9%), a wider cell (where the site was the same) by 0.01 eV (0.7%), and more held layers by 0.05 eV (3.6%), where the percentages are of those energies' mean size. The film is taken to be this form of the crystal, though it may grow in another, or be amorphous.", "method": "Plane-wave PAW DFT in our DFT code. rev-vdW-DF2 made the structures and vibrations, from starts that learned potentials proposed, and r²SCAN+rVV10, optB88-vdW and RPBE are single points on those structures. optB88-vdW is close kin to rev-vdW-DF2, so their agreement shows little, and RPBE has no dispersion, so it binds large fragments too weakly. A star marks what is adsorbed. Each fragment is alone in its cell on a clean face, where a film that grows is crowded and rough. Energies are electronic, with no zero-point energy unless they say so. The slab is Al66Zr18, with its lowest 48 atoms held, in a cell of 1.47 nm² by 25 Å, with a dipole correction. Its k-mesh is 2×2 shifted for structures and 3×3 shifted for energies, which are extrapolated from a Gaussian smearing of 0.2 eV. Each energy had a search for lower electronic states. rev-vdW-DF2's also tested for a magnet, and the other methods have spin only where it found one. Wavenumbers are with the slab held still, so by the reduced mass the stretch of a bond to one of its atoms is too low, by up to about half where that atom is much the lighter. Reactants and products are each at their lowest found, and apart, from runs that aren't among those timed here. Atoms count as bonded within 1.22 times the sum of their covalent radii plus 0.1 Å, and hollows of different stacking aren't told apart.", "search": "The learned potential PET-MAD began 18 scans and 40 guesses with the bonds half made, and refined the lowest, which it also tried at 24 other places. Another learned potential climbed from 32 copies of the lowest tops. DFT tried 2 of the lowest paths, and a lower one may exist. Moves between sites and conformers are taken to be faster than the step. One calculator jumped between all these structures, which is the likely cause of any warning on its trajectory's energy.", "known_errors": ["Against 15 barriers of small molecules on Ru, Rh, Ir and NiAl, derived from measurements (three are those of functionals that match molecular beams, one of them RPBE), the mean absolute error was 0.41 eV (46% of the mean size) in rev-vdW-DF2, 0.50 (55%) in r²SCAN+rVV10, 0.35 (39%) in optB88-vdW and 0.16 (18%) in RPBE. On average rev-vdW-DF2 put the 7 from the gas 0.56 eV (77%) too low, the 5 splittings on the surface 0.29 eV (31%) too low and the 3 recombinations 0.28 eV (22%) too high. In rev-vdW-DF2, 29 differences between them of over 0.2 eV (0.87 on average) were 58% off, and 86% had the right sign. So rev-vdW-DF2 missed our pass mark (0.2 eV and 25%, with differences under 50% off and 85% right in sign). RPBE met it. Trends between faces are barely tested. No measured case had a halogen, a precursor or a large ligand, or was on Mo or a silicide.", "In all 26 whole reactions that were checked against tabulated enthalpies (of metal halides, carbonyls and RuO₄), all four methods put the way from the gaseous precursor to the film too far uphill, by a mean 1.6 to 1.9 eV a molecule (47% to 57% of the mean size). Their spread doesn't show this error, and how it's shared among the steps is unknown.", "A random 162 steps were searched again on PET-MAD alone, about three times as hard and from another seed. In rev-vdW-DF2 its top was over 0.1 eV lower (about 14% of a typical barrier) in 24, and that much higher in 11. Only 10 of the lower ones were converged saddles that lead to the products, and those were at most 0.5 eV lower.", "As a test of the program alone, VASP made r²SCAN+rVV10 single points on the same structures for 1099 steps of smaller fragments without spin. Its barriers differed from our DFT code's by a mean 0.004 eV (0.6% of their mean size), and by at most 0.03."], "outcome": "The top is a saddle that was converged on DFT's forces, with a negative curvature along its mode. DFT relaxations from its two sides gave the structures before and after it. Those could stop at 0.05 eV/Å, so either may be a shelf and no true minimum.", "top_above_the_reactants_eV": {"rev-vdW-DF2": 0.14, "r²SCAN+rVV10": 0.2, "optB88-vdW": 0.16, "RPBE": 0.23, "range": "0.09 eV, 49% of their mean size (0.06 eV without RPBE)"}, "reaction_energy_eV": {"rev-vdW-DF2": -0.07, "r²SCAN+rVV10": -0.11, "optB88-vdW": -0.05, "RPBE": -0.03, "range": "0.08 eV, of values near zero (0.06 eV without RPBE)", "signs": "too near zero to tell"}, "rates": {"about": "By transition-state theory, at kT/h over the highest in free energy of the top and the two sides, with no tunnelling, diffusion or count of equivalent paths. Where two fragments meet, a constant is per site, and is to be multiplied by both coverages. The adsorbate's atoms vibrate harmonically on a rigid slab, with imaginary modes and those under 50 cm⁻¹ raised to that, which understates the entropy of what is loosely bound.", "°C": [200, 300, 400], "forward": {"rev-vdW-DF2_zero_point_change_to_the_top_eV": -0.03, "rev-vdW-DF2_prefactor_over_the_top_at_300_°C_per_s": "5.4e+12", "log10_rate_constant_per_s": {"rev-vdW-DF2": [11.5, 11.8, 12.0], "r²SCAN+rVV10": [10.9, 11.2, 11.5], "optB88-vdW": [11.3, 11.6, 11.8], "RPBE": [10.6, 11.0, 11.3], "range": [0.9, 0.8, 0.7], "range_without_RPBE": [0.6, 0.6, 0.5]}}, "backward": {"rev-vdW-DF2_zero_point_change_to_the_top_eV": 0.0, "rev-vdW-DF2_prefactor_over_the_top_at_300_°C_per_s": "3.1e+12", "log10_rate_constant_per_s": {"rev-vdW-DF2": [10.2, 10.6, 10.9], "r²SCAN+rVV10": [9.1, 9.7, 10.1], "optB88-vdW": [10.3, 10.7, 11.0], "RPBE": [9.8, 10.3, 10.6], "range": [1.2, 1.0, 0.9], "range_without_RPBE": [1.2, 1.0, 0.9]}}}, "in_rev-vdW-DF2": {"apart": {"AlHBr*": "Al to 3 Al and 1 Zr; H to 1 Al", "AlH*": "Al to 5 Al", "Br*": "Br to 2 Al"}, "along_the_path": {"before": {"eV_against_the_top_on_the_structures_mesh": -0.09, "parting_Al1–Br2_Å": 2.55, "bonded": "Al to 4 Al and 1 Zr; Br to 1 Al"}, "top": {"eV_against_the_top_on_the_structures_mesh": 0.0, "parting_Al1–Br2_Å": 3.01, "bonded": "Al to 4 Al and 1 Zr; Br to 1 Al"}, "after": {"eV_against_the_top_on_the_structures_mesh": -0.14, "parting_Al1–Br2_Å": 4.03, "bonded": "Al to 3 Al and 1 Zr; Br to 2 Al"}}, "at_the_top": {"bonds_to_the_slab_Å": {"Al1–Zr(s)": [2.72], "Al1–Al(s)": [2.89, 2.95, 2.99, 3.04], "Br2–Al(s)": [2.46]}, "own_bonds_Å": {"Al1–Br2": 3.01, "Al1–H3": 1.59}, "bader_charge_e": -0.78, "bader_charges_e": {"Al1": 0.68, "Br2": -0.77, "H3": -0.69}, "work_function_eV": {"clean": 4.21, "with_it": 4.48}, "d_band_centre_of_the_bonded_atoms_when_clean_eV": 1.24, "largest_move_of_a_slab_atom_Å": 0.12, "wavenumbers_cm-1": "51i 41 69 139 157 254 349 465 1849", "structure_Å": "Al1 0.00 0.00 1.23; Br2 -0.18 -2.81 2.30; H3 0.02 0.51 2.73; Zr(s) 0.15 -0.06 -1.49; Al(s) 2.69 -0.53 0.03; Al(s) 0.73 -2.53 0.04; Al(s) -2.49 0.48 -0.28; Al(s) -0.45 2.58 -0.32"}}, "run_times": ["a search for a fragment's poses with the learned potential PET-MAD (87 atoms): 208 s on 16 vCPUs (AMD EPYC).", "a search for a step's saddles with the learned potential PET-MAD (87 atoms): 711 s on 16 vCPUs (Intel Xeon).", "rev-vdW-DF2 search for a saddle and its ends in our DFT code, with the learned potential PET-MAD choosing the steps (87 atoms): 471 s on 16 vCPUs (AMD EPYC).", "rev-vdW-DF2 relaxation of a slab in our DFT code (84 atoms): 34 s on 16 vCPUs (Intel Xeon).", "rev-vdW-DF2 single point on a slab in our DFT code, with a search for lower electronic states, 3 runs (84 to 87 atoms): 63 to 698 s each on 16 vCPUs (AMD EPYC, Intel Xeon).", "r²SCAN+rVV10 single point on a slab in our DFT code, with a search for lower electronic states, 2 runs (84 to 87 atoms): 99 to 131 s each on 16 vCPUs (AMD EPYC).", "optB88-vdW single point on a slab in our DFT code, with a search for lower electronic states, 2 runs (84 to 87 atoms): 40 to 56 s each on 16 vCPUs (AMD EPYC).", "RPBE single point on a slab in our DFT code, with a search for lower electronic states, 2 runs (84 to 87 atoms): 31 to 37 s each on 16 vCPUs (AMD EPYC, Intel Xeon).", "searches for saddles and their ends with a learned potential, and not DFT (87 atoms): 24 s on one shared H100.", "rev-vdW-DF2 force constants of an adsorbate by finite differences in our DFT code (87 atoms): 318 s on 16 vCPUs (Intel Xeon)."]}